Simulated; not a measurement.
{"formula": "SrZnBi2", "space_group": "I4/mmm", "property": "orbital make-up of the electronic states", "method": {"name": "r²SCAN+rVV10, with Löwdin's projections of the states", "program": "our DFT code", "known_error": "In our tests on 61 crystals, our DFT code and VASP agreed within 0.05 eV on a centre and 1 point on a share nine times in ten, but another choice of orbitals often changes a share by 10 to 60% of itself, and typically moves a centre by 0.1 eV, or by 0.3 for an early metal's d and 0.7 for a metal's p."}, "notes": ["Our DFT code projects the states on free atoms' orbitals, made orthogonal by Löwdin's method, and our own script averages over energy, so counts and shares are approximate.", "A shell's centre is the mean energy of the middle 80% of its filled states, over all its element's atoms, and its marks are the means around their 10% and 90% points. Its count includes its share of the bonds, so a formally empty shell has one too.", "In our tests against measurement (in arXiv:1505.05245 and arXiv:2007.11150), r²SCAN put the d states of Zn and Cd 1.6 to 3.2 eV too high.", "Energies are from the Fermi level, and states are counted down to −17 eV. A shell may have gaps between its marks, so its centre is a mean and needn't be a level. Weight in a distant band can pull a mark far out, and the centre too.", "Densities of states are of both spins, and are converged to about 5%, except beside narrow peaks and in dips. Those at the Fermi level are averaged over about 0.1 eV, so beside a steep edge they take in its tail.", "The rest of the states lies in shells that aren't named, such as most elements' outer s, or in no orbital, as between the atoms. Most metals' empty p shells aren't projected on, so their neighbours' counts and shares take in part of that weight.", "The empty d shell of Sr is projected on for the shares, and not for the counts.", "The d shell of Sr is wide enough to take in part of the neighbours' states, so its weight at the Fermi level can be too high.", "These states are calculated without spin–orbit coupling, which would split Bi 6p."], "caution": "Some of these results are doubtful; see the notes after them.", "values": {"filled_shells": {"Zn 3d": {"electrons_per_atom": 10.0, "centre_eV": -7.78, "lower_mark_eV": -7.9, "upper_mark_eV": -7.6}, "Bi 6s": {"electrons_per_atom": 1.8, "centre_eV": -10.97, "lower_mark_eV": -12.0, "upper_mark_eV": -7.1}, "Bi 6p": {"electrons_per_atom": 4.1, "centre_eV": -2.44, "lower_mark_eV": -5.3, "upper_mark_eV": -0.8}}, "states_at_the_fermi_level_per_eV_per_atom": 0.16, "mean_states_per_eV_per_atom_in_ranges_from_the_fermi_level": {"−1.5 to 0 eV": 0.49, "−0.3 to 0 eV": 0.19, "0 to 0.3 eV": 0.14, "0 to 1.5 eV": 0.23}, "shares_at_the_fermi_level_percent": {"Bi 6p": 61, "Sr 4d": 27, "Bi 6s": 2, "the rest": 9}, "states_at_the_fermi_level_per_eV_per_atom_of_its_element": {"Sr 4d": 0.17, "Zn 3d": 0.002, "Bi 6s": 0.007, "Bi 6p": 0.19}}, "structure": {"cell": {"a": 4.539, "c": 22.73}, "sites": [["Sr", "4e", 0, 0, 0.1188], ["Zn", "4d", 0, 0.5, 0.25], ["Bi", "4c", 0, 0.5, 0], ["Bi", "4e", 0, 0, 0.3258]], "relaxed_in": "r²SCAN+rVV10", "starting_structure": "a calculated one from the Materials Project"}, "ground_state": {"method": "r²SCAN+rVV10", "program": "our DFT code", "energy_above_hull_meV_per_atom": 18, "magnetic_order": "none"}, "notes_on_the_results": {"notes": ["Averaged over about 0.1 eV, the curve that gives the ranges' means has 0.081 at its own Fermi level, so the figures at the Fermi level depend much on how the states are smeared and sampled.", "Within 1.5 eV of the Fermi level the density of states, per eV and atom and averaged over about 0.1 eV, is highest (0.83) at −1.40 eV. Within 1.5 eV of the Fermi level it is lowest (0.081) at the Fermi level.", "The remaining notes are on the crystal's structure and ground state.", "Spin–orbit coupling takes the ground state's density of states at the Fermi level from 0.16 to 0.19 per eV per atom."]}, "run_times": {"this_property": ["Our DFT code, r²SCAN+rVV10 single point with density of states, 2 runs (8 atoms, 8×8×8 k-mesh, 15×15×15 k-mesh for the density of states): 30 to 38 s each on 16 vCPUs (Intel Xeon).", "Of these, the runs added for the analysis of the shells (methods run: r²SCAN+rVV10) used 8.0 vCPU-minutes.", "Of these, the runs added for the analysis of the Fermi level (methods run: r²SCAN+rVV10) used 10 vCPU-minutes.", "A calculation may also rest on runs that weren't added for it."]}}